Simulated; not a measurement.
{"formula": "Mn3Ni2RhP3", "space_group": "Amm2", "property": "surface energy and work function", "of": {"face": "(0 1 0)", "termination": "Mn, with P at 0.45 Å beneath it as cut"}, "method": {"name": "r²SCAN on a slab", "program": "dft", "known_error": "In our r²SCAN tests on four faces of Fe and Ni, work functions were 0.25 to 1.0 eV too low, and Fe's mean surface energy matched measurement; other magnets' are untested."}, "notes": ["The slab was started in the crystal's magnetic order, and no other was tried at the face.", "The surface stress is rough: in our test on one face of a metal, it went from 0.8 to 1.9 N/m with the mesh and the thickness.", "The moments are sizes, for each element's outermost atoms, however deep those lie. Each is within a sphere whose radius is about 0.4 of its atom's shortest bond, so a change in that bond at the face changes the value by that alone.", "The cut breaks 18.7 Mn–Ni (2.64 Å), 18.7 Mn–P (2.49 Å) and 9.3 Ni–P (2.27 Å) bonds per nm², for the two new faces together.", "The slab is bare and stoichiometric. A learned potential (PET-OMat) chose its cut and starting positions, from which r²SCAN relaxed it. A reconstruction may have been missed, and no other thickness was tried.", "The remaining notes are on the crystal's structure and ground state.", "r²SCAN can give a metal moments that are too large, or that the real one lacks, and can choose the wrong order.", "r²SCAN's large moments on Mn made several metals' volumes over 5% too large in our tests."], "caution": "The crystal's structure or ground state is in some doubt; see the notes after the results.", "values": {"surface_energy_J_per_m2": 1.51, "work_function_eV": 4.07, "tensile_surface_stress_averaged_over_directions_N_per_m": 0.9, "outer_atoms_move_out_from_slab_middle_A": {"Mn": -0.12}, "moment_within_spheres_of_topmost_atoms_μB": {"Mn": 3.87}, "their_moment_within_spheres_in_the_crystal_μB": {"Mn": 3.61}}, "structure": {"cell": {"a": 3.516, "b": 10.459, "c": 6.091}, "sites": [["Mn", "2a", 0, 0, 0], ["Mn", "4d", 0, 0.2079, 0.4068], ["Ni", "4e", 0.5, 0.133, 0.7322], ["Rh", "2b", 0.5, 0, 0.3599], ["P", "2a", 0, 0, 0.6209], ["P", "4e", 0.5, 0.1648, 0.0983]], "relaxed_in": "r²SCAN", "starting_structure": "a calculated one, made by putting other elements into a structure from the Materials Project or the Crystallography Open Database and relaxing it with the learned potential PET-OMat", "slab": {"atoms": 36, "thickness_A": 10.5, "surface_cell": {"a": 6.09, "b": 7.03, "gamma": 90.0}}}, "ground_state": {"method": "r²SCAN", "program": "dft", "energy_above_hull_meV_per_atom": 14, "magnetic_order": "antiferromagnetic"}, "notes_on_the_results": {"notes": ["The remaining notes are on the crystal's structure and ground state.", "Against the structure on which the magnetic orders were first compared, the lowest one's relaxation strains the crystal by up to 1.3% and shifts atoms by up to 0.07 Å."]}, "run_times": {"this_property": ["The learned potential PET-OMat, first guess at the structure, which DFT may not use (18 atoms): 11 s on 4 vCPUs (AMD EPYC).", "The learned potential PET-OMat, screening and relaxations of candidate slabs, 4 runs: from 97 s (at most 111 atoms, 1 face) to 3.1 min (at most 96 atoms, 11 faces) on 16 vCPUs, summing to 8.7 min.", "r²SCAN relaxation in a fixed cell, 3 runs (spin-polarised, cell with vacuum): from 2.9 min (36 atoms, 36 k-points, 5 steps) to 8.2 min (90 atoms, 16 k-points, 5 steps) on 16 vCPUs (Intel Xeon), summing to 14 min.", "r²SCAN single point, 6 runs (spin-polarised): from 2.7 min (18 atoms, 936 k-points) to 16 min (90 atoms, 36 k-points, cell with vacuum) on 16 vCPUs (Intel Xeon), summing to 41 min.", "Together these used 17 vCPU-hours.", "These runs were for 3 cuts of its faces together."]}}